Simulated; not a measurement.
{"step": "Co(CO)4* → Co(CO)3* + CO*", "covered_by": "H*, 4 in the cell, or 4.4 a nm²", "face": "CoAl(110)", "about": "Part of a network of reactions for the thermal atomic layer deposition of CoAl on itself. The slab was cut from the crystal at rev-vdW-DF2's lattice (a = 2.839 Å), and is 6.2 Å thick, with its lowest 50% of atoms held and Al and Co outermost. It's the face that NiAl and RhAl have lowest in rev-vdW-DF2, and its surface energy is 5% above that of CoAl's own lowest, (210), at the middle of the film's range of chemical potentials. In rev-vdW-DF2's tests of this slab with Cl, CO and an adatom, a finer k-mesh than the energies' moved an energy of adsorption by up to 0.02 eV (0.8%), a wider cell (where the site was the same) by 0.006 eV (0.3%), and more held layers by 0.04 eV (1.9%), where the percentages are of those energies' mean size. The clean slab has no moment in rev-vdW-DF2, but r²SCAN+rVV10 has a magnetic state that is 41 meV an atom lower, which isn't used.", "method": "Plane-wave PAW DFT in our DFT code. rev-vdW-DF2 made the structures and vibrations, from starts that learned potentials proposed, and r²SCAN+rVV10, optB88-vdW and RPBE are single points on those structures. optB88-vdW is close kin to rev-vdW-DF2, so their agreement shows little. RPBE has no dispersion, so it binds large fragments too weakly, to the slab and to each other. A star marks what is adsorbed. Energies are electronic, with no zero-point energy unless they say so. PET-MAD ran with D3 dispersion. The slab is Al32Co32, with its lowest 32 atoms held, in a cell of 0.91 nm² by 22.5 Å, with a dipole correction. Its k-mesh is 2×2 shifted for structures and 3×3 shifted for energies, which are extrapolated from a Gaussian smearing of 0.2 eV. Each energy had a search for lower electronic states. rev-vdW-DF2's also tested for a magnet, and the other methods have spin only where it found one. In a bond or a structure the slab's atoms are marked (s) and the layer's (l), and z is from the slab's highest atom under the layer alone. Atoms count as bonded within 1.22 times the sum of their covalent radii plus 0.1 Å, and hollows of different stacking aren't told apart. Wavenumbers are with the slab held still, so by the reduced mass the stretch of a bond to one of its atoms is too low, by up to about half where that atom is much the lighter. The layer is held still too, so the stretch of a heavy atom's bond to one of its light atoms can be several times too low. The layer's copies are spectators, and whatever the equation names is added to them. Every structure has that same count, which stay whole on the slab but are arranged anew, and its energy is taken against the layer alone, as its own search arranged it, which needn't be the lowest way. What is added can squeeze the spectators into the rest of a small cell, which can cost more than on a wide face at this coverage. Only a metal atom that is added, bare or in a complex, may bond to spectators, and not if one of its ligands is their like. Any other bond to one counts as another species, and so as another step. Whether such a layer would form, or last at a process's temperature, isn't tested here. Each reactant and product is at its lowest found, in a cell of its own with the whole layer. But Co(CO)4* was sought by landing the free molecule, so a lower form may lie behind a barrier. A path may pass through such a form, and the values still count from the given one.", "the_layer_alone_in_rev-vdW-DF2": {"copies_by_their_bonds": {"H to 2 Co": 4}}, "search": "The learned potential PET-MAD began 18 scans and 40 guesses with the bonds half made, tried tops in 80 further arrangements of the spectators, and refined the lowest. DFT tried 3 of its lowest paths, and a lower one may exist. Moves between sites, of the spectators too, are taken to be faster than the step.", "known_errors": ["Against 15 barriers of small molecules on Ru, Rh, Ir and NiAl, derived from measurements (three are those of functionals that match molecular beams, one of them RPBE), the mean absolute error was 0.41 eV (46% of the mean size) in rev-vdW-DF2, 0.50 (55%) in r²SCAN+rVV10, 0.35 (39%) in optB88-vdW and 0.16 (18%) in RPBE. On average rev-vdW-DF2 put the 7 from the gas 0.56 eV (77%) too low, the 5 splittings on the surface 0.29 eV (31%) too low and the 3 recombinations 0.28 eV (22%) too high. In rev-vdW-DF2, 29 differences between them of over 0.2 eV (0.87 on average) were 58% off, and 86% had the right sign. So rev-vdW-DF2 missed our pass mark (0.2 eV and 25%, with differences under 50% off and 85% right in sign). RPBE met it. Trends between faces are barely tested. No measured case had a halogen, a precursor or a large ligand, or was on Mo or a silicide.", "In all 26 whole reactions that were checked against tabulated enthalpies (of metal halides, carbonyls and RuO₄), all four methods put the way from the gaseous precursor to the film too far uphill, by a mean 1.6 to 1.9 eV a molecule (47% to 57% of the mean size). Their spread doesn't show this error, and how it's shared among the steps is unknown.", "That check is of clean faces. Among spectators only two values were checked, water's binding among O on Ru and CO's barrier to burning among O on Rh (with 0.44 of a layer, against the measured 0.5), and the mean absolute error was 0.18 eV (20% of the mean size) in rev-vdW-DF2, 0.33 (37%) in r²SCAN+rVV10, 0.18 (21%) in optB88-vdW and 0.27 (30%) in RPBE. These are too few for a pass.", "A lower arrangement may exist. A fragment that is no step's reactant has seldom had such a start.", "Of 161 random states and tops on covered faces, a search twice as long from another seed found one lower by over 0.1 eV for 29 (18%), by 1.12 eV at most, and only a higher one for 25. It found one for 1 of the 2 that had none.", "In 14 random cases with no spin in the narrower cells, VASP's r²SCAN+rVV10 gave the saddles' heights over their two ends within 0.008 eV of this program's on average (1.0% of their mean size), and 0.04 eV at worst."], "outcome": "The top is a saddle that was converged on DFT's forces, with a negative curvature along its mode. DFT relaxations from its two sides gave the structures before and after it. Those could stop at 0.05 eV/Å, so either may be a shelf and no true minimum.", "top_above_the_reactants_eV": {"covered": {"rev-vdW-DF2": 0.05, "r²SCAN+rVV10": 0.03, "optB88-vdW": 0.05, "RPBE": 0.04, "range": "0.02 eV, of values near zero (0.02 eV without RPBE)"}}, "top_above_the_free_molecule_eV": {"covered": {"rev-vdW-DF2": -3.75, "r²SCAN+rVV10": -3.89, "optB88-vdW": -3.63, "RPBE": -2.26, "range": "1.63 eV, 48% of their mean size (0.26 eV without RPBE)", "signs": "agree"}}, "entrance": "PET-MAD pressed the molecule through the layer onto the slab and lifted it off in several ways, and DFT relaxed only the highest point of the lowest one or two, with the height of its centre held and springs that keep its bonds from stretching far, which can raise it. A point whose layer then moved by over 0.8 Å is passed over, so the easiest way in may be lower. It lay 3.2 Å from the slab, and at -0.46 eV against the free molecule in rev-vdW-DF2. So no clear barrier over the gas was seen, but the potential may hide one further in.", "rates": {"about": "By transition-state theory, at kT/h over the highest in free energy of the top and the two sides, with no tunnelling, diffusion or count of equivalent paths. Where two fragments meet, a constant is per site, and is to be multiplied by both coverages. The adsorbate's atoms vibrate harmonically on a rigid slab, with imaginary modes and those under 50 cm⁻¹ raised to that, which understates the entropy of what is loosely bound. They leave out the layer's own vibrations and the entropy of its arrangements. The products apart have no energy here, so no rise to them is counted.", "°C": [200, 300, 400], "forward": {"rev-vdW-DF2_zero_point_change_to_the_top_eV": -0.01, "rev-vdW-DF2_prefactor_over_the_top_at_300_°C_per_s": "4.8e+12", "log10_rate_constant_per_s": {"rev-vdW-DF2": [12.3, 12.4, 12.4], "r²SCAN+rVV10": [12.5, 12.6, 12.6], "optB88-vdW": [12.3, 12.4, 12.4], "RPBE": [12.4, 12.5, 12.5], "range": [0.2, 0.2, 0.2], "range_without_RPBE": [0.2, 0.2, 0.2]}}, "from_the_gas": {"about": "Of an ideal gas that is trapped at every collision, and then either leaves or takes this step, on 15 sites a nm². It assumes a free way to where the path begins, which may be a ready hole in the layer, so the real chance may be orders of magnitude lower.", "collisions_per_site_and_s_at_10_Pa": [6200.0, 5600.0, 5200.0], "log10_chance_per_collision_if_the_way_in_is_free": {"rev-vdW-DF2": [0.0, 0.0, 0.0], "r²SCAN+rVV10": [0.0, 0.0, 0.0], "optB88-vdW": [0.0, 0.0, 0.0], "RPBE": [0.0, 0.0, 0.0], "range": [0.0, 0.0, 0.0], "range_without_RPBE": [0.0, 0.0, 0.0]}}}, "in_rev-vdW-DF2": {"apart": {"Co(CO)4*": "Co to 2 Al and 2 Co; C to 1 Co (×2)"}, "along_the_path": {"before": {"eV_against_the_top_on_the_structures_mesh": -0.05, "parting_Co1–C4_Å": 2.01, "bonded": "Co to 2 Al and 2 Co; C to 1 Co (×2)"}, "top": {"eV_against_the_top_on_the_structures_mesh": 0.0, "parting_Co1–C4_Å": 2.6, "bonded": "Co to 2 Al and 2 Co; C to 1 Co (×2)"}, "after": {"eV_against_the_top_on_the_structures_mesh": -0.05, "parting_Co1–C4_Å": 2.95, "bonded": "Co to 2 Al and 2 Co; C to 2 Al and 2 Co; C to 1 Co"}}, "at_the_top": {"bonds_to_the_slab_Å": {"Co1–Co(s)": [2.45, 2.56], "Co1–Al(s)": [2.61, 2.61], "C4–Co(s)": [1.75], "C8–Co(s)": [1.88]}, "own_bonds_Å": {"Co1–C2": 1.77, "C2–O3": 1.15, "C4–O5": 1.18, "Co1–C6": 1.77, "C6–O7": 1.15, "Co1–C8": 1.87, "C8–O9": 1.19}, "bader_charge_e": -1.23, "bader_charges_e": {"Co1": 0.11, "C2": 0.88, "O3": -1.1, "C4": 0.61, "O5": -1.09, "C6": 0.88, "O7": -1.1, "C8": 0.69, "O9": -1.1}, "work_function_eV": {"the_layer_alone": 4.97, "with_it": 5.77}, "wavenumbers_cm-1": "37i 43 49 67 72 82 85 106 118 168 213 240 362 368 384 419 436 444 444 488 495 509 545 1763 1847 1975 2008", "to_the_nearest_spectators_Å": ["C6–H(l) 3.18", "C2–H(l) 3.19", "C4–H(l) 3.22"], "structure_Å": "Co1 0.00 0.00 1.86; C2 1.00 -0.97 2.97; O3 1.60 -1.54 3.76; C4 -1.51 -2.09 1.50; O5 -1.80 -2.50 2.56; C6 -1.24 0.63 2.97; O7 -1.97 1.03 3.76; C8 1.09 1.52 1.79; O9 1.59 2.23 2.60; Al(s) -1.60 1.05 0.09; Al(s) 1.51 -1.18 0.09; Co(s) 0.90 1.24 -0.05; Co(s) -1.01 -1.40 -0.03; H(l) -3.09 2.15 0.87; H(l) 3.03 -2.26 0.88; H(l) -3.45 -4.58 0.85"}}, "notes": ["On the clean face's lowest proposed path DFT found no saddle, as it only falls towards the products, so there is no top to compare."], "doubts": ["Some of these results are doubtful; see the notes after them."], "notes_on_the_results": {"doubts": ["On PET-MAD 21 of 56 starts of Co(CO)4* broke up, so it may split where it reaches the slab, as most of those starts put it in a ready hole in the layer. Its state is only the lowest that stayed whole.", "In rev-vdW-DF2 1 of 3 starts of Co(CO)4* on the clean face didn't stay as they were. The lowest of those became Co(CO)3* + CO*, 0.01 eV below the given state, which may be short-lived.", "On PET-MAD 27 of 112 starts of Co(CO)4* on the clean face broke up, so it may split as it lands. Its state is only the lowest that stayed whole."]}, "run_times": ["a search for a fragment's layers with the learned potential PET-MAD (85 atoms): 1,610 s on 16 vCPUs (AMD EPYC).", "anneals by molecular dynamics, and relaxations with a learned potential, and not DFT (68 atoms): 84 s on one shared H100.", "relaxations with a learned potential, and not DFT (68 atoms): 1 s on one shared H100.", "rev-vdW-DF2 relaxation of a slab in our DFT code, 5 runs (68 atoms): 30 to 93 s each on 16 vCPUs (AMD EPYC, Intel Xeon).", "rev-vdW-DF2 single point on a slab in our DFT code, with a search for lower electronic states, 3 runs (68 to 77 atoms): 14 to 819 s each on 16 vCPUs (AMD EPYC, Intel Xeon).", "a search for a fragment's poses with the learned potential PET-MAD (73 atoms): 1,938 s on 16 vCPUs (AMD EPYC).", "a search for a step's saddles with the learned potential PET-MAD, 2 runs (73 to 77 atoms): 1,382 to 1,546 s each on 16 vCPUs (AMD EPYC, Intel Xeon).", "a search for a fragment's poses among spectators with the learned potential PET-MAD (77 atoms): 1,113 s on 16 vCPUs (Intel Xeon).", "rev-vdW-DF2 search for a saddle and its ends in our DFT code, with the learned potential PET-MAD choosing the steps (77 atoms): 5,196 s on 16 vCPUs (Intel Xeon).", "r²SCAN+rVV10 single point on a slab in our DFT code, with a search for lower electronic states, 2 runs (68 to 77 atoms): 87 to 118 s each on 16 vCPUs (AMD EPYC).", "optB88-vdW single point on a slab in our DFT code, with a search for lower electronic states, 2 runs (68 to 77 atoms): 36 to 73 s each on 16 vCPUs (AMD EPYC, Intel Xeon).", "RPBE single point on a slab in our DFT code, with a search for lower electronic states, 2 runs (68 to 77 atoms): 23 to 32 s each on 16 vCPUs (AMD EPYC).", "rev-vdW-DF2 force constants of an adsorbate by finite differences in our DFT code, 2 runs (77 atoms): 366 to 701 s each on 16 vCPUs (AMD EPYC, Intel Xeon)."]}